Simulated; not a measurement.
{"formula": "Ge5Te4Se", "space_group": "I4/mmm", "property": "orbital make-up of the electronic states", "method": {"name": "r²SCAN+rVV10, with Löwdin's projections of the states", "program": "our DFT code", "known_error": "In our tests on 61 crystals, our DFT code and VASP agreed within 0.05 eV on a centre and 1 point on a share nine times in ten, but another choice of orbitals often changes a share by 10 to 60% of itself, and typically moves a centre by 0.1 eV, or by 0.3 for an early metal's d and 0.7 for a metal's p."}, "notes": ["Our DFT code projects the states on free atoms' orbitals, made orthogonal by Löwdin's method, and our own script averages over energy, so counts and shares are approximate.", "A shell's centre is the mean energy of the middle 80% of its filled states, over all its element's atoms, and its marks are the means around their 10% and 90% points. Its count includes its share of the bonds, so a formally empty shell has one too.", "Energies are from the valence-band top, and states are counted down to −17 eV. A shell may have gaps between its marks, so its centre is a mean and needn't be a level. Weight in a distant band can pull a mark far out, and the centre too.", "The shares of the highest filled and the lowest empty state are means over any states that are degenerate with them. Those within 0.3 eV can differ, since a flatter band nearby can outweigh that state.", "The rest of the states lies in shells that aren't named, such as most elements' outer s, or in no orbital, as between the atoms.", "These states are calculated without spin–orbit coupling, which would split Se 4p and Te 5p, and could mix or swap the make-up of the band edges."], "caution": "The crystal's structure or ground state is in some doubt; see the notes after the results.", "values": {"filled_shells": {"Ge 4s": {"electrons_per_atom": 1.9, "centre_eV": -7.76, "lower_mark_eV": -11.3, "upper_mark_eV": -1.7}, "Ge 4p": {"electrons_per_atom": 2.1, "centre_eV": null, "lower_mark_eV": null, "upper_mark_eV": -1.6}, "Te 5s": {"electrons_per_atom": 1.8, "centre_eV": -11.74, "lower_mark_eV": -13.2, "upper_mark_eV": -6.7}, "Te 5p": {"electrons_per_atom": 4.1, "centre_eV": -3.45, "lower_mark_eV": -7.8, "upper_mark_eV": -1.1}, "Se 4p": {"electrons_per_atom": 4.4, "centre_eV": -3.51, "lower_mark_eV": -7.1, "upper_mark_eV": -1.6}}, "shares_within_0.3_eV_of_the_valence_band_top_percent": {"Te 5p": 52, "Ge 4s": 27, "Ge 4p": 13, "Se 4p": 4, "Te 5s": 2, "the rest": 3}, "shares_within_0.3_eV_of_the_conduction_band_bottom_percent": {"Ge 4p": 86, "Te 5p": 4, "Te 5s": 2, "Se 4p": 1, "Ge 4s": 1, "the rest": 6}, "shares_of_the_highest_filled_state_percent": {"Te 5p": 52, "Ge 4s": 37, "Se 4p": 7, "Ge 4p": 1, "the rest": 3}, "shares_of_the_lowest_empty_state_percent": {"Ge 4p": 97, "the rest": 3}}, "structure": {"cell": {"a": 4.158, "c": 29.328}, "sites": [["Ge", "2a", 0, 0, 0], ["Ge", "4e", 0, 0, 0.201], ["Ge", "4e", 0, 0, 0.4044], ["Te", "4e", 0, 0, 0.0994], ["Te", "4e", 0, 0, 0.3011], ["Se", "2b", 0, 0, 0.5]], "relaxed_in": "r²SCAN+rVV10", "starting_structure": "a calculated one from the Materials Project"}, "ground_state": {"method": "r²SCAN+rVV10", "program": "our DFT code", "energy_above_hull_meV_per_atom": 70, "magnetic_order": "none"}, "notes_on_the_results": {"notes": ["Part of Ge 4p lies far down, among the s bands, which pull its lower mark down to −11.4 eV, and can pull its centre too, which comes out at −4.37 eV, so neither is given as a value.", "The remaining notes are on the crystal's structure and ground state.", "In r²SCAN+rVV10, a gap as narrow as this crystal's is often half the real one, or less."]}, "run_times": {"this_property": ["Our DFT code, r²SCAN+rVV10 single point with density of states (10 atoms, 7×7×7 k-mesh, 14×14×14 k-mesh for the density of states): 31 s on 16 vCPUs (AMD EPYC)."]}}